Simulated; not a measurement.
{"formula": "Mn2Fe3", "space_group": "P4/mmm", "property": "magnetic moments under pressure", "method": {"name": "r²SCAN, from cells of slightly less and more volume with the shape and atoms relaxed, at 0 K", "program": "dft", "known_error": "In our tests of r²SCAN on three strongly magnetic metals, the net moment's fall with pressure was within 12% of the measured one in two of them, but three times too small in YFe₂, and in 29 crystals whose d ln m/d ln V was 1 or more, another meta-GGA found no magnetic order in half, and typically differed by a factor of two in the rest."}, "notes": ["r²SCAN can give V, Cr or Mn moments that are too large, or that the real metal lacks, and may then make it far too soft. In one test, on ten metals in which a third or more of the atoms were of those elements and had at least 1 μB, three bulk moduli were 24 to 43% below the measured ones, and the rest within 18%.", "The remaining notes are on the crystal's structure and ground state.", "r²SCAN puts the magnetic metals Cr, Fe and Co too low in energy beside many of their compounds, so one that has been made can seem unstable, most of all where that element is among its competing phases.", "r²SCAN can give a metal moments that are too large, or that the real one lacks, and can choose the wrong order.", "r²SCAN's large moments on Mn made several metals' volumes over 5% too large in our tests."], "caution": "Some of these results are doubtful; see the notes after them.", "values": {"log_moment_slope_with_log_volume": 0.69, "hydrostatic_bulk_modulus_GPa": 114}, "measured": ["Measured on Mn2Fe3 (alloy, Fm-3m): bulk modulus 123 GPa (293 K, ultrasonic pulse-echo overlap)."], "structure": {"cell": {"a": 2.697, "c": 17.594}, "sites": [["Mn", "2g", 0, 0, 0.1906], ["Mn", "2g", 0, 0, 0.3963], ["Fe", "1a", 0, 0, 0], ["Fe", "1d", 0.5, 0.5, 0.5], ["Fe", "2h", 0.5, 0.5, 0.0896], ["Fe", "2h", 0.5, 0.5, 0.2927]], "relaxed_in": "r²SCAN", "starting_structure": "a guess, made by putting other elements into another crystal's structure, and relaxing or resizing it with learned potentials"}, "ground_state": {"method": "r²SCAN", "program": "dft", "energy_above_hull_meV_per_atom": 123, "magnetic_order": "ferrimagnetic"}, "notes_on_the_results": {"notes": ["With 2% less and more volume (steps of 0.02 in ln V), and the shape and atoms relaxed, in the same magnetic order, the pressure changes by +2.38 and −2.18 GPa, which is a bulk modulus of 114 GPa. Each 1% of volume changes a by 0.21% and c by 0.58%.", "The integral of the spin density's size, which is 3.27 μB per atom, changes by −1.40% when squeezed and by +1.35% when stretched, so d ln m/d ln V is 0.69. The net moment changes by −0.023 and +0.024 μB per formula unit.", "Its elastic constants didn't settle whether the structure is mechanically stable, and these results are for it with its symmetry kept.", "The remaining notes are on the crystal's structure and ground state.", "A non-collinear magnetic order, of which none was calculated, is likely to be lower.", "In its magnetic order, a distortion shifts atoms by up to 0.04 Å, which is averaged out in the structure that is given."]}, "run_times": {"this_property": ["r²SCAN relaxation in a fixed cell, 7 runs (10 atoms, 676 k-points, spin-polarised): from 30 s (2 steps) to 49 s (4 steps) on 16 vCPUs (AMD EPYC), summing to 4.6 min."]}}